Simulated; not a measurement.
{"formula": "CoNiCuSi", "space_group": "F-43m", "property": "plasma frequency and Fermi velocity", "method": {"name": "r²SCAN", "program": "The DFT code and BoltzTraP2 26.3.1", "known_error": "In our tests on 28 metals, its plasma frequencies missed the measured ones by 13% in the median and were mostly too high, most of all in the magnets Fe and FeSn, at 1.7 and 2.6 times the measured."}, "notes": ["BoltzTraP2 interpolated the bands from 540 irreducible k-points. The sums over the Fermi surface are at 300 K, without spin–orbit coupling, averaged over magnetic domains. The plasma frequency is Drude's, unscreened. All electrons are taken to have one mean free path λ, which isn't calculated. Correlations that make electrons heavier are left out.", "These are the figures of the magnetic order that is given, and can change much with that order.", "The remaining notes are on the crystal's structure and ground state.", "r²SCAN puts the magnetic metals Cr, Fe and Co too low in energy beside many of their compounds, so one that has been made can seem unstable, most of all where that element is among its competing phases.", "r²SCAN can give a metal moments that are too large, or that the real one lacks, and can choose the wrong order."], "caution": "The crystal's structure or ground state is in some doubt; see the notes after the results.", "structure": {"cell": {"a": 5.563}, "sites": [["Co", "4a", 0, 0, 0], ["Ni", "4b", 0.5, 0.5, 0.5], ["Cu", "4c", 0.25, 0.25, 0.25], ["Si", "4d", 0.75, 0.75, 0.75]], "relaxed_in": "r²SCAN", "starting_structure": "a calculated one from the Open Quantum Materials Database"}, "values": {"plasma_frequency_eV": 5.03, "rms_fermi_velocity_1e5_m_per_s": 6.01, "resistivity_times_mean_free_path_1e-16_ohm_m2": 11.9}, "ground_state": {"method": "r²SCAN", "program": "dft", "energy_above_hull_meV_per_atom": 55, "magnetic_order": "antiferromagnetic"}, "notes_on_the_results": {"notes": ["On their own k-mesh, these sums have 0.29 states per eV and atom at the Fermi level.", "The remaining notes are on the crystal's structure and ground state.", "In its magnetic order, a distortion strains the crystal by up to 0.2%, which is averaged out in the structure that is given."]}, "run_times": {"this_property": ["r²SCAN single point with band energies, 5 runs (8 atoms, 972 k-points, spin-polarised): from 14 s (bands at 90 k-points) to 35 s (bands at 540 k-points) on 16 vCPUs, summing to 1.9 min.", "BoltzTraP2, band interpolation and Boltzmann transport, 3 runs (8 atoms, 10 bands): from 10 s (540 irreducible k-points) to 13 s (90 irreducible k-points) on 4 vCPUs (AMD EPYC), summing to 35 s.", "Together these used 32 vCPU-minutes."]}}